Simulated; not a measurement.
{"formula": "CaCu2(P2O7)2", "space_group": "P-1", "property": "band gap", "method": {"name": "HSE06, without phonons or spin–orbit coupling, but for the values that name the coupling", "program": "dft", "known_error": "In our one test on a compound with trivalent Cu, Ag or Au, the mixed-valent AgO, HSE06's gap was a few tenths of an eV narrower than the measured one, though it often overstates other metals' gaps between d levels."}, "notes": ["If this gap lies between the filled and the empty d levels of Cu, HSE06 may overstate it, since in pyrite it sets such levels over 1 eV farther apart than GW does (Zhang and Jiang, 2021, Front. Chem. 9, 747972).", "HSE06's band edges were sought on its k-mesh, at points where the ground state's bands lie at or near their edges, and where its own levels pointed to a narrower gap. So a place that symmetry doesn't fix is usually taken from those bands, and is only rough.", "Coordinates of k are in the reciprocal axes of the conventional cell."], "values": {"band_gap_eV": 2.17, "gap_type": "indirect", "valence_top_at": "zone-boundary point k = (0, 0.5, −0.5)", "conduction_bottom_at": "zone-boundary point k = (0.5, 0, 0)", "least_direct_gap_eV": 2.24, "least_direct_gap_at": "near k = (0, 0.17, −0.5)", "band_gap_with_spin_orbit_eV": 2.16}, "structure": {"cell": {"a": 5.289, "b": 7.88, "c": 12.699, "alpha": 90.89, "beta": 92.59, "gamma": 89.8}, "sites": [["Ca", "2i", 0.2129, 0.1788, 0.2283], ["Cu", "2i", 0.2297, 0.1443, 0.8787], ["Cu", "2i", 0.2628, 0.6401, 0.6228], ["P", "2i", 0.1889, 0.3019, 0.512], ["P", "2i", 0.2349, 0.5322, 0.8346], ["P", "2i", 0.2655, 0.0289, 0.6678], ["P", "2i", 0.3185, 0.8098, 0.9861], ["O", "2i", 0.0349, 0.442, 0.1988], ["O", "2i", 0.0896, 0.1233, 0.7434], ["O", "2i", 0.1005, 0.6613, 0.4942], ["O", "2i", 0.1391, 0.8514, 0.6574], ["O", "2i", 0.2022, 0.9073, 0.8892], ["O", "2i", 0.1944, 0.842, 0.0862], ["O", "2i", 0.2161, 0.1115, 0.5559], ["O", "2i", 0.2857, 0.6162, 0.9498], ["O", "2i", 0.314, 0.3014, 0.4091], ["O", "2i", 0.3102, 0.4105, 0.6021], ["O", "2i", 0.3424, 0.3537, 0.8463], ["O", "2i", 0.3885, 0.1624, 0.0122], ["O", "2i", 0.4141, 0.627, 0.7611], ["O", "2i", 0.463, 0.975, 0.2994]], "relaxed_in": "r²SCAN", "starting_structure": "a calculated one from the Materials Project"}, "ground_state": {"method": "r²SCAN", "program": "dft", "energy_above_hull_meV_per_atom": 84, "band_gap_eV": 0.87, "magnetic_order": "none"}, "notes_on_the_results": {"notes": ["The gap with spin–orbit coupling is HSE06's, less the 0.01 eV that the coupling takes from the gap in r²SCAN on this structure.", "In hindsight, the test on AgO probably shows no error of HSE06's."]}, "run_times": {"this_property": ["HSE06 single point with band energies (42 atoms, 30 k-points, bands at 6 k-points): 48 s on 32 vCPUs (AMD EPYC).", "r²SCAN+SOC single point with band energies (42 atoms, 30 k-points, with a search for the band edges over many further k-points): 52 s on 16 vCPUs (AMD EPYC).", "Together these used 39 vCPU-minutes.", "Of these, the runs added for a study of the band edges with spin–orbit coupling (methods run: r²SCAN+SOC) used 14 vCPU-minutes.", "A calculation may also rest on runs that weren't added for it."]}}